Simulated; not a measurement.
{"material": "Pt(001) on Pd₂Si(11−21) (Fe₂P structure)", "family": "metal films on ceramics with which they would react", "design": {"metal": "Pt(001)", "substrate": "Pd2Si(11-21)"}, "interface": "Pt(001) on Pd₂Si(11−21) (Fe₂P structure)", "metal_structure": "fcc", "model": "A clean film on a clean face, at 0 K. It is strained to a common cell with at least six of its atoms to a layer, and never to a smaller one or a multiple of that, even where the two lattices match, so it usually meets the face at many different sites. The work of adhesion is the work to part them, or twice the metal's surface energy if that is less. The contact angle follows from it by the Young–Dupré equation.", "method": "r²SCAN+rVV10 with PAW at 450 eV, in the DFT code. The learned potential PET-MAD searched for the face's reconstruction and the film's placing, and DFT relaxed the lowest that it found, with the ceramic's lower half held and the film's outer layers rigid. There is no dipole correction. Each material's crystal and surface energy, and an insulator's band edges, were calculated once beforehand, and aren't among this design's timed runs.", "check_against_measurements": {"summary": "This method failed its check. On 45 pairs that would react, changes in the work of adhesion were 1.3 J/m² from those of liquid drops, mostly read at second hand, where 0.45 was allowed and predicting none gives 0.94. Under half of the large changes had the right sign. The drops' works were divided by 0.78, for temperature. A real drop lies on the products of its reaction, while this film lies on the unreacted crystal. The angle was not scored, and the height and any barrier are unchecked.", "properties": {}}, "work_of_adhesion_J_per_m2": 3.95, "work_to_part_J_per_m2": 3.95, "work_to_part_before_sides_relax_J_per_m2": 4.57, "work_to_part_by_PET_MAD_J_per_m2": 3.18, "contact_angle_degrees": 55, "metal_surface_energy_J_per_m2": 2.5, "ceramic_surface_energy_mean_of_both_faces_J_per_m2": 1.76, "first_layer_above_highest_ceramic_atom_angstrom": 1.45, "first_layer_to_nearest_ceramic_atom": {"Pt–Si": {"least_angstrom": 2.28, "mean_angstrom": 2.57}, "Pt–Pd": {"least_angstrom": 2.61, "mean_angstrom": 2.74}}, "in_the_top_angstrom_of_a_cell_of_the_bare_face": "3 Si and 6 Pd", "area_angstrom2": 106.2, "film_principal_strains": [0.0573, -0.0686], "angle_as_laid_between_film_shortest_in_plane_bond_and_face_shortest_repeat_degrees": 33.4, "k_mesh": [4, 2, 1], "crystals": ["Pd₂Si is indexed in P-62m, with a = 6.460 Å, c = 3.479 Å, as DFT relaxed it. It started from the Crystallography Open Database's entry 9017376, which PET-MAD relaxed first."], "structure_relaxed_by_PET_MAD": {"cell_angstrom": [[-1.195, 7.239, 0.0], [-14.675, 0.0, 0.0], [0.0, 0.0, 27.099]], "elements": ["Si", "Si", "Pd", "Pd", "Pd", "Pd", "Pd", "Pd", "Pd", "Pd", "Pd", "Pd", "Pd", "Pd", "Si", "Si", "Si", "Si", "Si", "Si", "Pd", "Pd", "Pd", "Pd", "Pd", "Pd", "Pd", "Pd", "Pd", "Pd", "Pd", "Pd", "Si", "Si", "Si", "Si", "Si", "Si", "Pd", "Pd", "Pd", "Pd", "Pd", "Pd", "Pd", "Pd", "Pd", "Pd", "Pd", "Pd", "Si", "Si", "Si", "Si", "Si", "Si", "Pd", "Pd", "Pd", "Pd", "Pd", "Pd", "Pd", "Pd", "Pd", "Pd", "Pd", "Pd", "Si", "Si", "Si", "Si", "Pt", "Pt", "Pt", "Pt", "Pt", "Pt", "Pt", "Pt", "Pt", "Pt", "Pt", "Pt", "Pt", "Pt", "Pt", "Pt", "Pt", "Pt", "Pt", "Pt", "Pt", "Pt", "Pt", "Pt", "Pt", "Pt", "Pt", "Pt", "Pt", "Pt", "Pt", "Pt", "Pt", "Pt", "Pt", "Pt", "Pt", "Pt", "Pt", "Pt", "Pt", "Pt", "Pt", "Pt", "Pt", "Pt", "Pt", "Pt", "Pt", "Pt", "Pt", "Pt", "Pt", "Pt", "Pt", "Pt"], "positions_angstrom": [[-2.716, 5.429, 5.525], [-10.053, 5.429, 5.525], [-1.208, 7.215, 5.5], [-8.545, 7.215, 5.5], [-5.595, 2.074, 5.972], [-12.932, 2.074, 5.972], [-5.034, 4.941, 5.963], [-12.371, 4.941, 5.963], [-2.824, 3.063, 5.966], [-10.161, 3.063, 5.966], [-2.591, 0.247, 6.527], [-9.928, 0.247, 6.527], [-7.85, 4.726, 6.533], [-15.187, 4.726, 6.533], [-0.731, 2.037, 6.469], [-8.068, 2.037, 6.469], [-6.381, 6.849, 6.421], [-13.719, 6.849, 6.421], [-4.485, 3.353, 7.716], [-11.822, 3.353, 7.716], [-2.925, 5.198, 7.933], [-10.262, 5.198, 7.933], [-7.305, 0.107, 8.315], [-14.642, 0.107, 8.315], [-6.812, 2.895, 8.343], [-14.149, 2.895, 8.343], [-4.584, 0.98, 8.31], [-11.921, 0.98, 8.31], [-2.254, 2.586, 8.727], [-9.591, 2.586, 8.727], [-5.613, 5.437, 8.727], [-12.95, 5.437, 8.727], [-3.669, 7.206, 8.978], [-11.006, 7.206, 8.978], [-0.825, 4.793, 8.978], [-8.162, 4.793, 8.978], [-6.134, 1.357, 10.181], [-13.495, 1.436, 10.194], [-4.559, 3.249, 10.165], [-11.883, 3.25, 10.202], [-2.868, 5.451, 10.793], [-10.076, 5.279, 10.851], [-1.134, 0.985, 10.685], [-8.46, 0.843, 10.7], [-7.457, 6.215, 10.715], [-14.848, 6.321, 10.626], [-7.25, 3.383, 11.172], [-14.573, 3.573, 11.134], [-3.902, 0.526, 11.05], [-11.297, 0.566, 11.161], [-5.309, 5.252, 11.335], [-12.629, 5.301, 11.256], [-2.414, 3.018, 11.263], [-9.736, 2.804, 11.303], [-1.837, 6.753, 12.832], [-9.038, 6.434, 12.918], [-6.248, 1.063, 12.642], [-13.808, 1.372, 12.66], [-4.506, 3.354, 12.908], [-11.652, 3.03, 13.004], [-4.09, 6.188, 13.243], [-11.422, 5.808, 13.307], [-1.744, 4.365, 13.182], [-9.1, 4.004, 13.297], [-6.754, 5.458, 13.256], [-14.158, 5.955, 13.118], [-2.024, 1.612, 13.145], [-9.283, 1.197, 13.225], [-6.984, 2.878, 13.996], [-13.895, 3.638, 13.813], [-4.21, 1.034, 14.062], [-11.68, 0.685, 13.709], [-15.938, 6.983, 15.172], [-18.276, 8.516, 15.72], [-11.724, 7.51, 15.636], [-14.182, 9.123, 15.358], [-16.614, 10.588, 15.531], [-17.718, 4.943, 15.561], [-5.401, 6.478, 15.603], [-7.688, 8.074, 15.366], [-10.011, 9.621, 15.602], [-12.282, 11.155, 15.577], [-13.439, 5.342, 15.586], [-5.947, 10.124, 15.555], [-8.262, 11.67, 15.718], [-9.37, 6.02, 15.301], [-15.464, 5.25, 17.536], [-17.795, 6.723, 17.628], [-11.396, 5.704, 17.631], [-13.748, 7.305, 17.572], [-16.061, 8.787, 17.531], [-18.426, 10.416, 17.643], [-4.93, 4.696, 17.638], [-7.311, 6.315, 17.611], [-9.627, 7.759, 17.56], [-11.978, 9.347, 17.624], [-14.324, 10.848, 17.622], [-5.516, 8.321, 17.673], [-7.87, 9.822, 17.655], [-10.242, 11.458, 17.611], [-15.702, 7.031, 19.636], [-18.054, 8.582, 19.636], [-11.594, 7.548, 19.636], [-13.947, 9.099, 19.636], [-16.299, 10.651, 19.636], [-17.457, 4.962, 19.636], [-5.134, 6.514, 19.636], [-7.487, 8.065, 19.636], [-9.839, 9.616, 19.636], [-12.192, 11.168, 19.636], [-13.349, 5.48, 19.636], [-5.732, 10.134, 19.636], [-8.084, 11.685, 19.636], [-9.242, 5.997, 19.636], [-15.403, 5.221, 21.599], [-17.755, 6.772, 21.599], [-11.296, 5.738, 21.599], [-13.648, 7.289, 21.599], [-16.0, 8.841, 21.599], [-18.353, 10.392, 21.599], [-4.836, 4.704, 21.599], [-7.188, 6.255, 21.599], [-9.541, 7.806, 21.599], [-11.893, 9.358, 21.599], [-14.245, 10.909, 21.599], [-5.433, 8.324, 21.599], [-7.786, 9.875, 21.599], [-10.138, 11.426, 21.599]]}, "structure_relaxed_by_DFT": {"cell_angstrom": [[-1.195, 7.239, 0.0], [-14.675, 0.0, 0.0], [0.0, 0.0, 27.099]], "elements": ["Si", "Si", "Pd", "Pd", "Pd", "Pd", "Pd", "Pd", "Pd", "Pd", "Pd", "Pd", "Pd", "Pd", "Si", "Si", "Si", "Si", "Si", "Si", "Pd", "Pd", "Pd", "Pd", "Pd", "Pd", "Pd", "Pd", "Pd", "Pd", "Pd", "Pd", "Si", "Si", "Si", "Si", "Si", "Si", "Pd", "Pd", "Pd", "Pd", "Pd", "Pd", "Pd", "Pd", "Pd", "Pd", "Pd", "Pd", "Si", "Si", "Si", "Si", "Si", "Si", "Pd", "Pd", "Pd", "Pd", "Pd", "Pd", "Pd", "Pd", "Pd", "Pd", "Pd", "Pd", "Si", "Si", "Si", "Si", "Pt", "Pt", "Pt", "Pt", "Pt", "Pt", "Pt", "Pt", "Pt", "Pt", "Pt", "Pt", "Pt", "Pt", "Pt", "Pt", "Pt", "Pt", "Pt", "Pt", "Pt", "Pt", "Pt", "Pt", "Pt", "Pt", "Pt", "Pt", "Pt", "Pt", "Pt", "Pt", "Pt", "Pt", "Pt", "Pt", "Pt", "Pt", "Pt", "Pt", "Pt", "Pt", "Pt", "Pt", "Pt", "Pt", "Pt", "Pt", "Pt", "Pt", "Pt", "Pt", "Pt", "Pt", "Pt", "Pt"], "positions_angstrom": [[-2.716, 5.429, 5.525], [-10.053, 5.429, 5.525], [-1.208, 7.215, 5.5], [-8.545, 7.215, 5.5], [-5.595, 2.074, 5.972], [-12.932, 2.074, 5.972], [-5.034, 4.941, 5.963], [-12.371, 4.941, 5.963], [-2.824, 3.063, 5.966], [-10.161, 3.063, 5.966], [-2.591, 0.247, 6.527], [-9.928, 0.247, 6.527], [-7.85, 4.726, 6.533], [-15.187, 4.726, 6.533], [-0.731, 2.037, 6.469], [-8.068, 2.037, 6.469], [-6.381, 6.849, 6.421], [-13.719, 6.849, 6.421], [-4.485, 3.353, 7.716], [-11.822, 3.353, 7.716], [-2.925, 5.198, 7.933], [-10.262, 5.198, 7.933], [-7.305, 0.107, 8.315], [-14.642, 0.107, 8.315], [-6.812, 2.895, 8.343], [-14.149, 2.895, 8.343], [-4.584, 0.98, 8.31], [-11.921, 0.98, 8.31], [-2.254, 2.586, 8.727], [-9.591, 2.586, 8.727], [-5.613, 5.437, 8.727], [-12.95, 5.437, 8.727], [-3.669, 7.206, 8.978], [-11.006, 7.206, 8.978], [-0.825, 4.793, 8.978], [-8.162, 4.793, 8.978], [-6.128, 1.355, 10.162], [-13.488, 1.436, 10.18], [-4.55, 3.246, 10.153], [-11.883, 3.244, 10.202], [-2.87, 5.459, 10.775], [-10.06, 5.256, 10.848], [-1.125, 0.991, 10.673], [-8.451, 0.836, 10.689], [-7.459, 6.209, 10.701], [-14.846, 6.323, 10.609], [-7.221, 3.382, 11.194], [-14.571, 3.576, 11.132], [-3.89, 0.495, 11.025], [-11.279, 0.536, 11.138], [-5.31, 5.246, 11.314], [-12.641, 5.284, 11.219], [-2.406, 3.022, 11.229], [-9.718, 2.796, 11.288], [-1.824, 6.762, 12.693], [-9.041, 6.421, 12.82], [-6.234, 1.072, 12.593], [-13.768, 1.369, 12.612], [-4.486, 3.384, 12.875], [-11.585, 2.977, 12.99], [-4.064, 6.205, 13.204], [-11.44, 5.779, 13.247], [-1.75, 4.376, 13.135], [-9.048, 3.994, 13.268], [-6.745, 5.533, 13.233], [-14.174, 5.936, 13.091], [-1.999, 1.622, 13.113], [-9.277, 1.168, 13.195], [-6.88, 2.898, 13.957], [-13.86, 3.618, 13.766], [-4.207, 1.03, 14.004], [-11.673, 0.639, 13.665], [-16.017, 7.011, 15.048], [-18.3, 8.553, 15.672], [-11.69, 7.506, 15.582], [-14.17, 9.105, 15.301], [-16.607, 10.601, 15.462], [-17.714, 4.921, 15.506], [-5.369, 6.461, 15.547], [-7.653, 8.04, 15.31], [-9.962, 9.605, 15.539], [-12.257, 11.149, 15.511], [-13.414, 5.342, 15.525], [-5.981, 10.137, 15.489], [-8.294, 11.7, 15.655], [-9.37, 6.033, 15.202], [-15.472, 5.257, 17.444], [-17.788, 6.734, 17.536], [-11.395, 5.704, 17.55], [-13.756, 7.298, 17.479], [-16.048, 8.783, 17.447], [-18.422, 10.416, 17.568], [-4.926, 4.696, 17.559], [-7.325, 6.311, 17.532], [-9.624, 7.754, 17.485], [-11.972, 9.348, 17.531], [-14.325, 10.842, 17.533], [-5.542, 8.32, 17.592], [-7.884, 9.826, 17.566], [-10.259, 11.462, 17.533], [-15.719, 7.031, 19.514], [-18.072, 8.582, 19.514], [-11.612, 7.548, 19.514], [-13.964, 9.099, 19.514], [-16.317, 10.651, 19.514], [-17.474, 4.963, 19.514], [-5.152, 6.514, 19.514], [-7.505, 8.065, 19.514], [-9.857, 9.616, 19.514], [-12.209, 11.168, 19.514], [-13.367, 5.48, 19.514], [-5.75, 10.134, 19.514], [-8.102, 11.685, 19.514], [-9.26, 5.997, 19.514], [-15.421, 5.221, 21.477], [-17.773, 6.772, 21.477], [-11.313, 5.738, 21.477], [-13.666, 7.29, 21.477], [-16.018, 8.841, 21.477], [-18.37, 10.392, 21.477], [-4.854, 4.704, 21.477], [-7.206, 6.255, 21.477], [-9.558, 7.807, 21.477], [-11.911, 9.358, 21.477], [-14.263, 10.909, 21.477], [-5.451, 8.324, 21.477], [-7.803, 9.875, 21.477], [-10.156, 11.426, 21.477]]}, "notes_on_the_results": {"warnings": ["The ceramic's highest atom, from which the height is taken, is one Si that stands 0.56 Å higher than the top of the bare face. It needn't have risen alone.", "The ceramic itself would cleave for less than the work of adhesion, at 3.51 J/m².", "By PET-MAD's energies of known phases, these two would react, by 0.08 eV an atom. This is their contact before any new phase has grown."]}, "run_times": ["search of a film's placings with PET-MAD (128 atoms): 85 s on 16 vCPUs (Intel Xeon).", "r²SCAN+rVV10 relaxation of a slab, 5 runs (56 to 128 atoms): 87 to 729 s each on 16 vCPUs (AMD EPYC, Intel Xeon)."]}